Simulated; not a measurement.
{"formula": "Zr2Ti2BiAs", "space_group": "I4mm", "property": "magnetic ground state among collinear orders", "method": {"name": "r²SCAN", "program": "dft", "known_error": "On metals with no moment on V to Ni or in an f shell in our tests, it told rightly whether a magnet has a net moment or is an antiferromagnet in 4 of 7, gave moments to 7 of 18 that have no magnetic order, and made weak magnets' moments several times too large. Its competing phases and elements may have used any of our builds. Put on one zero, their energies agreed within 0.13 meV per atom in nine of ten, but about one magnetic run in fifty ended in another state."}, "notes": ["The moments are spins alone, and a site's is that within a sphere whose radius is about 0.4 of its atom's shortest bond.", "The values with spin–orbit coupling rest on a further run, with no atom moved and the spins started along c. All the others leave it out."], "caution": "Some of these results are doubtful; see the notes after them.", "structure": {"cell": {"a": 3.907, "c": 15.523}, "sites": [["Zr", "2a", 0, 0, 0], ["Zr", "2a", 0, 0, 0.3628], ["Ti", "4b", 0, 0.5, 0.1641], ["Bi", "2a", 0, 0, 0.8022], ["As", "2a", 0, 0, 0.5432]], "relaxed_in": "r²SCAN", "starting_structure": "a calculated one from the Open Quantum Materials Database"}, "values": {"magnetic_order": "antiferromagnetic", "kind_of_order_is_decided_in_this_method": false, "net_moment_μB_per_formula_unit": 0.0, "site_moments_μB": {"Ti": [0.41, -0.41, 0.33, -0.33]}, "with_spin_orbit": {"sizes_of_spin_moments_μB": {"Ti": 0.34}}, "without_it_on_the_same_k_points": {"sizes_of_spin_moments_μB": {"Ti": 0.33}}}, "ground_state": {"method": "r²SCAN", "program": "dft", "energy_above_hull_meV_per_atom": 36}, "notes_on_the_results": {"notes": ["The magnetic order is undecided, since the lowest states are too close to rank with confidence. The values are for one of them. Spins are opposed in half of the Ti–Ti pairs at 2.76 Å and in half at 3.91 Å. The spins form (101) layers 1.9 Å apart, two up and two down. Only some starts reach its moments, and DFT often gives such a metal moments that the real one lacks, so this one's may not be real.", "This is the lowest state found from eight collinear starts. With the two compared states relaxed and with the full k-points, this state lies 1.7 meV per Ti below parallel spins.", "In its magnetic order, a distortion strains the crystal by up to 0.3% and shifts atoms by up to 0.01 Å, which is averaged out in the structure that is given."]}}